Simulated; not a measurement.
{"formula": "Tl5AuCl4", "space_group": "I4/m", "property": "electric field gradients and quadrupole couplings", "method": {"name": "r²SCAN+rVV10", "program": "dft", "known_error": "These runs use's own PAW data, which differ from the ground state's."}, "notes": ["The gradients are for atoms at rest. Vzz is the tensor's principal value of largest size. A coupling is the size of eQVzz/h, for the isotope's tabulated quadrupole moment Q (Stone, IAEA, INDC(NDS)-0833, 2021). A site's number counts its element's sites in the structure's order.", "Spin–orbit coupling is left out, which can move the gradients at and beside Tl and Au. In our tests it moved some heavy elements' by next to nothing, and Bi's in Bi₂Se₃ by over half.", "We haven't compared a gradient at Tl1 and Tl2 with measurement, so the known error doesn't cover it.", "The remaining notes are on the crystal's structure and ground state.", "With spin–orbit coupling a gap in r²SCAN+rVV10 is usually too narrow, so it needn't be nearer the real one than the gap without."], "caution": "The crystal's structure or ground state is in some doubt; see the notes after the results.", "structure": {"cell": {"a": 9.896, "c": 6.191}, "sites": [["Tl", "2a", 0, 0, 0], ["Tl", "8h", 0.2141, 0.4045, 0], ["Au", "2b", 0, 0, 0.5], ["Cl", "8h", 0.0957, 0.6977, 0]], "relaxed_in": "r²SCAN+rVV10", "starting_structure": "a calculated one from the Alexandria database"}, "values": {"sites": {"Tl1": {"Vzz_1e21_V_per_m2": -28.0, "asymmetry": 0.0}, "Tl2": {"Vzz_1e21_V_per_m2": -13.1, "asymmetry": 0.32}, "Au": {"Vzz_1e21_V_per_m2": -2.09, "asymmetry": 0.0, "Vzz_axis": "along c (towards a neighbouring Tl)", "isotope": "197Au", "quadrupole_coupling_size_MHz": 27.6, "highest_NQR_line_MHz": 13.8}, "Cl": {"Vzz_1e21_V_per_m2": -0.37, "asymmetry": 0.56, "isotope": "35Cl", "quadrupole_coupling_size_MHz": 0.723, "highest_NQR_line_MHz": 0.38}}}, "ground_state": {"method": "r²SCAN+rVV10", "program": "dft", "energy_above_hull_meV_per_atom": 76, "magnetic_order": "none"}, "notes_on_the_results": {"notes": ["By Löwdin's projections in the DFT code, Au's d orbitals hold 9.75 electrons, and dxy + dx²−y² − (dxz + dyz)/2 − dz² is 0.00, with z along the axis of Vzz. These counts move charge from anions to cations, so they compare only between sites with like neighbours, and to about 0.03 electron. A positive imbalance makes Vzz more positive, but uneven p orbitals, which aren't counted, often outweigh it.", "The gradient at Au is less sure than the known error says. Those of linear gold(I) were 11 to 38% too small, and those of square-planar gold(III) up to 1.9 mm/s off, most of all where the measured one is near zero.", "The remaining notes are on the crystal's structure and ground state.", "In our tests on compounds of Rh, Ir, Pd, Pt or Au with oxygen or a halogen, so narrow a gap in r²SCAN+rVV10 was typically 45 to 65% narrower than HSE06's, which may itself be too wide."]}, "run_times": {"this_property": ["r²SCAN+rVV10 single point with electric field gradients (10 atoms, 160 k-points): 10 s on 4 vCPUs (Intel Xeon).", "r²SCAN+rVV10 single point (10 atoms, 160 k-points): 30 s on 4 vCPUs (Intel Xeon).", "Together these used 2.7 vCPU-minutes."]}}